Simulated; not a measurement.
{"formula": "LaRhGa2", "space_group": "Cmcm", "property": "optical response and colour of a metal", "method": {"name": "r²SCAN", "program": "dft", "known_error": "In our tests on 21 metals, its reflectance near 633 nm missed the measured one by 4 percentage points in the median, but by 19 to 28 in copper, TiN and AuAl₂, and in an earlier test by 38 in VN."}, "notes": ["The spectrum is that of independent particles, without local fields or spin–orbit coupling. The free electrons' damping isn't calculated, but taken as 0.1 eV. The transitions between bands are smeared by 0.1 eV, and their lifetimes, which would smooth peaks and dips, are left out.", "A reflectance is a flat surface's at normal incidence, and the colour is that of its mirror reflection in daylight. They and ε are means over polarisations. The film is free-standing and has that mean ε, and the sunlight is AM1.5G. The sphere is far smaller than the wavelength, and a value for a range is a mean over photon energy.", "r²SCAN misplaces the f levels of La, so the transitions from or to them are unreliable.", "The lowest plasmon is taken as the first energy at which ε₁ rises through zero with an ε₂ under 2, or under 5 if that zero is sharp. The strongest peak of energy loss can lie far higher. Over 8 eV ε₁ often grazes zero, so the plasmon can be many eV wide, and another zero could have counted. Its energy hasn't been tested against measurement."], "values": {"unscreened_plasma_energy_of_free_electrons_eV": 3.92, "least_unscreened_plasma_energy_over_polarisations_eV": 3.81, "polarisation_of_plasmon_and_onset": "none, as they are those of the mean ε", "lowest_plasmon_eV": 13.69, "interband_onset_eV": null, "reflectance_percent": {"450 nm": 51, "550 nm": 53, "633 nm": 55, "650 nm": 55}, "permittivity_at_633_nm": {"ε1": -0.56, "ε2": 21}, "interband_ε2": {"0.5 eV": 63, "0.75 eV": 36, "1 eV": 27, "1.25 eV": 23, "1.5 eV": 23, "2 eV": 21, "3 eV": 13, "5 eV": 8.3}, "plasmonic_quality_−ε1/ε2_at_633_nm": 0.03, "colour_CIELAB": {"L*": 78, "a*": 1, "b*": 2, "C*": 3}, "sunlight_absorbed_by_an_opaque_piece_percent": 43, "daylight_through_a_10_nm_film_percent": 24, "width_of_hyperbolic_range_eV": 0.0, "absorption_of_a_small_sphere_in_water_um2_per_um3": {"400 to 700 nm": 16, "700 to 1350 nm": 5.8}, "mean_interband_ε2_from_800_to_2500_nm": 31}, "structure": {"cell": {"a": 4.255, "b": 10.371, "c": 7.281}, "sites": [["La", "4c", 0, 0.0621, 0.25], ["Rh", "4c", 0, 0.7923, 0.25], ["Ga", "8f", 0, 0.3404, 0.0544]], "relaxed_in": "r²SCAN", "starting_structure": "a guess, made by putting other elements into another crystal's structure, and relaxing or resizing it with learned potentials"}, "ground_state": {"method": "r²SCAN", "program": "dft", "energy_above_hull_meV_per_atom": 56, "magnetic_order": "none"}, "notes_on_the_results": {"notes": ["The free electrons' plasma energy is 3.92 eV (3.9 along a, 3.8 along b and 4.1 along c). The mean ε₁ first rises through zero at 1.27 eV, but with an ε₂ of 24 that is too damped to count as a plasmon. The lowest zero that is sharp, or has little loss, is the plasmon at 13.69 eV.", "The mean ε₂ of the transitions between bands is already over 1 at 0.3 eV, the lowest energy that is looked at, so no onset is given. A clear window, in which it stays under 1 just above the plasmon, is looked for only where the plasmon lies under 5 eV.", "At 633 nm, by axis, ε is −4.8 + 21i along a, 1.8 + 26i along b and 1.3 + 16i along c. Depending on the polarisation, it reflects 59% along a, 57% along b and 49% along c, a contrast of 10 points.", "The absorption of a small sphere of it in water has no strong, clear peak between 0.5 and 5 eV, but rises to 60 μm² per μm³ by 5 eV. The sphere's plasmon needs ε₁ near −3.5 and a small ε₂.", "From 1.66 eV to 4.00 eV, ε₁ is negative for one polarisation and positive for another, and that is the widest of several such stretches. But to count as hyperbolic it has to be larger in size than ε₂ in both, and no such range is 0.05 eV wide. Within that stretch it comes nearest at 2.68 eV, where ε is −3.0 + 12i along a, −6.8 + 20i along b and 3.9 + 13i along c."]}, "run_times": {"this_property": ["r²SCAN single point with independent-particle optics (8 atoms, 400 k-points, 200-point k-mesh for the optics, 137 bands, k·p interpolation between the k-points): 3.1 min on 4 vCPUs (Intel Xeon)."]}}